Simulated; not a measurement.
{"formula": "YFeSi", "space_group": "P4/nmm", "property": "magnetic moments under pressure", "method": {"name": "r²SCAN, from cells of slightly less and more volume with the shape and atoms relaxed, at 0 K", "program": "dft", "known_error": "In our tests of r²SCAN on three strongly magnetic metals, the net moment's fall with pressure was within 12% of the measured one in two of them, but three times too small in YFe₂, and in 29 crystals whose d ln m/d ln V was 1 or more, another meta-GGA found no magnetic order in half, and typically differed by a factor of two in the rest."}, "notes": ["The remaining notes are on the crystal's structure and ground state.", "r²SCAN puts the magnetic metals Cr, Fe and Co too low in energy beside many of their compounds, so one that has been made can seem unstable, most of all where that element is among its competing phases.", "r²SCAN can give a metal moments that are too large, or that the real one lacks, and can choose the wrong order."], "caution": "Some of these results are doubtful; see the notes after them.", "values": {"log_moment_slope_with_log_volume": 0.27, "hydrostatic_bulk_modulus_GPa": 95.1}, "structure": {"origin_choice": 2, "cell": {"a": 3.929, "c": 7.145}, "sites": [["Y", "2c", 0.25, 0.25, 0.334], ["Fe", "2a", 0.75, 0.25, 0], ["Si", "2c", 0.25, 0.25, 0.7863]], "relaxed_in": "r²SCAN", "starting_structure": "a calculated one from the Open Quantum Materials Database"}, "ground_state": {"method": "r²SCAN", "program": "dft", "energy_above_hull_meV_per_atom": 53, "magnetic_order": "ferromagnetic"}, "notes_on_the_results": {"notes": ["With 2% less and more volume (steps of 0.02 in ln V), and the shape and atoms relaxed, in the same magnetic order, the pressure changes by +1.98 and −1.82 GPa, which is a bulk modulus of 95.1 GPa. Each 1% of volume changes a by 0.32% and c by 0.36%.", "The integral of the spin density's size, which is 1.14 μB per atom, changes by −0.58% when squeezed and by +0.49% when stretched, so d ln m/d ln V is 0.27. The net moment changes by −0.009 and +0.006 μB per formula unit.", "Its elastic constants didn't settle whether the structure is mechanically stable, and these results are for it with its symmetry kept.", "The remaining notes are on the crystal's structure and ground state.", "Learned potentials relaxed some other structures of this formula and put them higher, and DFT didn't calculate them, so one may still be lower."]}, "run_times": {"this_property": ["r²SCAN relaxation in a fixed cell, 5 runs (6 atoms, 810 k-points, spin-polarised): from 11 s (3 steps) to 18 s (4 steps) on 16 vCPUs (AMD EPYC), summing to 73 s."]}}